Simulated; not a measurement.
{"fragment": "Ir", "formula": "Ir", "covered_by": "CO*, 4 in the cell, or 3.9 a nm²", "face": "Ir(111)", "about": "Part of a network of reactions for the thermal atomic layer deposition of Ir on itself. The slab was cut from the crystal at rev-vdW-DF2's lattice (a = 3.859 Å), and is 11.1 Å thick, with its lowest 67% of atoms held. In rev-vdW-DF2's tests of this slab with Cl, CO and an adatom, a finer k-mesh than the energies' moved an energy of adsorption by up to 0.02 eV (1.0%), a wider cell (where the site was the same) by 0.05 eV (2.3%), and more held layers by 0.06 eV (2.9%), where the percentages are of those energies' mean size.", "method": "Plane-wave PAW DFT in our DFT code. rev-vdW-DF2 made the structures and vibrations, from starts that learned potentials proposed, and r²SCAN+rVV10, optB88-vdW and RPBE are single points on those structures. optB88-vdW is close kin to rev-vdW-DF2, so their agreement shows little. RPBE has no dispersion, so it binds large fragments too weakly, to the slab and to each other. A star marks what is adsorbed. Energies are electronic, with no zero-point energy unless they say so. PET-MAD ran with D3 dispersion. The slab is Ir96, with its lowest 64 atoms held, in a cell of 1.03 nm² by 27.5 Å, with a dipole correction. Its k-mesh is 2×2 shifted for structures and 3×3 shifted for energies, which are extrapolated from a Gaussian smearing of 0.2 eV. Each energy had a search for lower electronic states. rev-vdW-DF2's also tested for a magnet, and the other methods have spin only where it found one. In a bond or a structure the slab's atoms are marked (s) and the layer's (l), and z is from the slab's highest atom under the layer alone. Atoms count as bonded within 1.22 times the sum of their covalent radii plus 0.1 Å, and hollows of different stacking aren't told apart. Wavenumbers are with the slab held still, so by the reduced mass the stretch of a bond to one of its atoms is too low, by up to about half where that atom is much the lighter. The layer is held still too, so the stretch of a heavy atom's bond to one of its light atoms can be several times too low. The layer's copies are spectators, and whatever the equation names is added to them. Every structure has that same count, which stay whole on the slab but are arranged anew, and its energy is taken against the layer alone, as its own search arranged it, which needn't be the lowest way. What is added can squeeze the spectators into the rest of a small cell, which can cost more than on a wide face at this coverage. Only a metal atom that is added, bare or in a complex, may bond to spectators, and not if one of its ligands is their like. Any other bond to one counts as another species, and so as another step. Whether such a layer would form, or last at a process's temperature, isn't tested here.", "the_layer_alone_in_rev-vdW-DF2": {"copies_by_their_bonds": {"C to 1 Ir": 4}}, "known_errors": ["Against 9 binding energies of H, O and small molecules on Ru, Rh and Ir, derived from measurements, the mean absolute error was 0.33 eV (29% of the mean size) in rev-vdW-DF2, 0.49 (43%) in r²SCAN+rVV10, 0.33 (29%) in optB88-vdW and 0.29 (25%) in RPBE. In rev-vdW-DF2, all of them were too strong. RPBE's error is mostly that of NH₃ and two alkanes, which it binds too weakly or not at all. In rev-vdW-DF2, 7 differences between them of over 0.2 eV (0.61 on average) were 25% off, and 100% had the right sign. So rev-vdW-DF2 missed our pass mark (0.2 eV and 25%, with differences under 50% off and 85% right in sign). Trends between faces are barely tested. No measured case had a halogen, a precursor or a large ligand, or was on Mo or a compound.", "That check is of clean faces. Among spectators only two values were checked, water's binding among O on Ru and CO's barrier to burning among O on Rh (with 0.44 of a layer, against the measured 0.5), and the mean absolute error was 0.18 eV (20% of the mean size) in rev-vdW-DF2, 0.33 (37%) in r²SCAN+rVV10, 0.18 (21%) in optB88-vdW and 0.27 (30%) in RPBE. These are too few for a pass.", "A lower arrangement may exist. A fragment that is no step's reactant has seldom had such a start.", "Of 161 random states and tops on covered faces, a search twice as long from another seed found one lower by over 0.1 eV for 29 (18%), by 1.12 eV at most, and only a higher one for 25. It found one for 1 of the 2 that had none.", "In 14 random cases with no spin in the narrower cells, VASP's r²SCAN+rVV10 gave the saddles' heights over their two ends within 0.008 eV of this program's on average (1.0% of their mean size), and 0.04 eV at worst."], "search": "The learned potential PET-MAD relaxed 72 starts, and then 32 changes to the lowest. Another learned potential relaxed the lowest again. DFT relaxed 5 of the proposed structures.", "reaction": "Ir(solid) → Ir*", "its_energy_eV": {"covered": {"rev-vdW-DF2": 2.24, "r²SCAN+rVV10": 2.36, "optB88-vdW": 2.13, "RPBE": 2.21, "range": "0.23 eV, 10% of their mean size (0.23 eV without RPBE)", "signs": "agree"}, "clean": {"rev-vdW-DF2": 1.83, "r²SCAN+rVV10": 1.93, "optB88-vdW": 1.73, "RPBE": 1.72}}, "rise_from_the_clean_face_eV": {"rev-vdW-DF2": 0.41, "r²SCAN+rVV10": 0.43, "optB88-vdW": 0.4, "RPBE": 0.5, "range": "0.10 eV, 23% of their mean size (0.03 eV without RPBE)", "signs": "agree"}, "in_rev-vdW-DF2": {"bonded": "Ir to 3 Ir", "bonded_on_the_clean_face": "Ir to 3 Ir", "bonds_to_the_slab_Å": {"Ir1–Ir(s)": [2.48, 2.48, 2.48]}, "bader_charge_e": -0.05, "work_function_eV": {"the_layer_alone": 5.99, "with_it": 5.63}, "wavenumbers_cm-1": "76 78 161", "to_the_nearest_spectators_Å": ["Ir1–C(l) 4.18", "Ir1–C(l) 4.21", "Ir1–C(l) 4.23"], "structure_Å": "Ir1 0.00 0.00 1.68; Ir(s) -1.40 -0.84 -0.19; Ir(s) 1.41 -0.81 -0.19; Ir(s) -0.03 1.62 -0.20; C(l) -4.06 -0.99 1.82; C(l) 1.39 3.97 1.84; C(l) 2.75 -3.21 1.84"}, "run_times": ["a search for a fragment's layers with the learned potential PET-MAD (136 atoms): 3,047 s on 16 vCPUs (AMD EPYC).", "anneals by molecular dynamics, and relaxations with a learned potential, and not DFT (104 atoms): 102 s on one shared H100.", "relaxations with a learned potential, and not DFT, 2 runs (104 to 105 atoms): 1 to 2 s each on one shared H100.", "rev-vdW-DF2 relaxation of a slab in our DFT code, 10 runs (104 to 105 atoms): 62 to 337 s each on 16 vCPUs (AMD EPYC, Intel Xeon).", "rev-vdW-DF2 single point on a slab in our DFT code, with a search for lower electronic states, 3 runs (104 to 105 atoms): 61 to 603 s each on 16 vCPUs (AMD EPYC, Intel Xeon).", "a search for a fragment's poses with the learned potential PET-MAD (97 atoms): 60 s on 16 vCPUs (AMD EPYC).", "a search for a fragment's poses among spectators with the learned potential PET-MAD (105 atoms): 332 s on 16 vCPUs (Intel Xeon).", "r²SCAN+rVV10 single point on a slab in our DFT code, with a search for lower electronic states, 2 runs (104 to 105 atoms): 226 to 363 s each on 16 vCPUs (AMD EPYC, Intel Xeon).", "optB88-vdW single point on a slab in our DFT code, with a search for lower electronic states, 2 runs (104 to 105 atoms): 69 to 112 s each on 16 vCPUs (AMD EPYC).", "RPBE single point on a slab in our DFT code, with a search for lower electronic states, 2 runs (104 to 105 atoms): 55 to 80 s each on 16 vCPUs (AMD EPYC, Intel Xeon).", "rev-vdW-DF2 force constants of an adsorbate by finite differences in our DFT code (105 atoms): 357 s on 16 vCPUs (Intel Xeon)."]}